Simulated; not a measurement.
{"formula": "YP", "space_group": "Fm-3m", "property": "surface energy and work function", "of": {"face": "(1 0 0)", "termination": "YP, with YP at 2.84 Å beneath it as cut"}, "method": {"name": "r²SCAN on a slab", "program": "dft", "known_error": "In our r²SCAN tests, work functions were 0.2 eV too low on average and up to 0.7 (37 faces of 16 crystals), and five elements' mean surface energies within 21% of measurement; compounds' are untested."}, "notes": ["The surface stress is rough: in our test on one face of a metal, it went from 0.8 to 1.9 N/m with the mesh and the thickness.", "The cut breaks 12.4 Y–P (2.84 Å) bonds per nm², for the two new faces together.", "The slab is bare and stoichiometric. A learned potential (PET-OMat) chose its cut and starting positions, from which r²SCAN relaxed it. A reconstruction may have been missed, and no other thickness was tried."], "values": {"surface_energy_J_per_m2": 0.81, "work_function_eV": 4.05, "tensile_surface_stress_averaged_over_directions_N_per_m": 1.5, "outer_atoms_move_out_from_slab_middle_A": {"Y": -0.1, "P": 0.04}}, "structure": {"cell": {"a": 5.683}, "sites": [["Y", "4a", 0, 0, 0], ["P", "4b", 0.5, 0.5, 0.5]], "relaxed_in": "r²SCAN", "starting_structure": "a measured one from the Crystallography Open Database", "slab": {"atoms": 12, "thickness_A": 17.0, "surface_cell": {"a": 4.02, "b": 4.02, "gamma": 90.0}}}, "ground_state": {"method": "r²SCAN", "program": "dft", "energy_above_hull_meV_per_atom": 0, "magnetic_order": "none"}, "run_times": {"this_property": ["The learned potential PET-OMat, first guess at the structure, which DFT may not use (2 atoms): 9 s on 4 vCPUs (AMD EPYC).", "The learned potential PET-OMat, screening and relaxations of candidate slabs, 3 runs (at most 112 atoms): from 20 s (1 face) to 33 s (7 faces) on 16 vCPUs, summing to 77 s.", "r²SCAN relaxation in a fixed cell, 5 runs (cell with vacuum): from 7 s (12 atoms, 81 k-points, 4 steps) to 25 s (32 atoms, 35 k-points, 4 steps) on 16 vCPUs (AMD EPYC), summing to 87 s.", "r²SCAN single point, 5 runs: from 20 s (2 atoms, 4,508 k-points) to 44 s (4 atoms, 2,240 k-points) on 4 vCPUs (AMD EPYC), summing to 2.8 min.", "r²SCAN single point, 4 runs (cell with vacuum): from 17 s (20 atoms, 112 k-points) to 36 s (32 atoms, 70 k-points) on 16 vCPUs (AMD EPYC), summing to 90 s.", "r²SCAN single point with band energies (32 atoms, 70 k-points, bands at 22 k-points, cell with vacuum): 33 s on 16 vCPUs (AMD EPYC).", "Together these used 88 vCPU-minutes.", "These runs were for 5 cuts of its faces together."]}}